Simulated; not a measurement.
{"formula": "In0.5Ga0.5Se", "space_group": "P6_3/mmc", "property": "random alloy", "of": {"alloy": "In1-xGaxSe", "x": 0.5}, "method": {"name": "r²SCAN+rVV10 on a special quasirandom cell of 96 atoms, at 0 K and without the entropy of mixing; the gap is HSE06's without spin–orbit coupling, self-consistent on one k-point, plus what a dense mesh adds in the end members, and with degenerate band edges averaged", "program": "The DFT code, and icet 4.0 for the arrangement", "known_error": "In our tests on 150 semiconductors to which it gave 1 to 4 eV, HSE06 missed the measured gap by 0.3 eV on average, and was up to about 1 eV too narrow in ionic ones; in 15 alloys, mostly of tetrahedral semiconductors, its bowing was 0.2 eV off on average."}, "notes": ["The gap with spin–orbit coupling is HSE06's, less the 0.02 eV that the coupling takes from the end members' gaps in r²SCAN+rVV10, in proportion.", "The distances are means over each shared site's 4 nearest atoms.", "The formation energy is relative to fcc In, α-Ga and trigonal Se."], "structure": {"cell": {"a": 3.882, "c": 16.597}, "sites": [[{"In": 0.5, "Ga": 0.5}, "4f", "1/3", "2/3", 0.1713], ["Se", "4f", "1/3", "2/3", 0.5981]], "relaxed_in": "r²SCAN+rVV10", "starting_structure": "one between the relaxed InSe and GaSe, both begun in the structure of InSe, which is a calculated one from the Materials Project"}, "values": {"band_gap_eV": 1.47, "band_gap_with_spin_orbit_eV": 1.45, "gap_type": "direct", "valence_top_at": "Γ", "conduction_bottom_at": "Γ", "gaps_to_the_conduction_edge_at_other_points_eV": {"M": 1.68}, "bowing_at_this_x_eV": 0.3, "end_members_gaps_in_this_structure_eV": {"InSe": 1.2, "GaSe": 1.88}, "mixing_energy_meV_per_atom": 13.9, "interaction_parameter_eV_per_shared_site": 0.111, "formation_energy_eV_per_atom": -0.651, "density_g_per_cm3": 5.25, "volume_Å3_per_atom": 27.08, "volume_above_vegards_law_percent": 0.3, "mean_nearest_neighbour_distances_Å": {"In–In": 2.76, "In–Ga": 2.61, "In–Se": 2.64, "Ga–Ga": 2.47, "Ga–Se": 2.47}}, "ground_state": {"method": "r²SCAN+rVV10", "program": "dft", "energy_above_hull_meV_per_atom": 14}, "notes_on_the_results": {"notes": ["The structure is the supercell's average, in InSe's symmetry, and the atoms lie up to 0.22 Å from its sites. A learned potential took the relaxation's first steps, and DFT finished it.", "Another structure of this formula, one from the Materials Project in space group I4/mcm, lies 24 meV per atom above the crystal."]}, "run_times": {"this_property": ["r²SCAN+rVV10 single point, 5 runs (8 atoms): from 8 s (72 k-points, spin-polarised) to 13 s (96 k-points) on 4 vCPUs, summing to 48 s.", "r²SCAN+rVV10 relaxation, 5 runs (8 atoms): from 10 s (72 k-points, 3 steps) to 24 s (243 k-points, 4 steps) on 4 vCPUs, summing to 79 s.", "r²SCAN+rVV10 relaxation, 2 runs: 9 s (8 atoms, 300 k-points, 5 steps) and 2.8 min (96 atoms, 2×2×2 k-mesh, 6 steps) on 16 vCPUs (AMD EPYC).", "r²SCAN+rVV10 single point with band energies, 6 runs (8 atoms): from 5 s (12 k-points, bands at 3 k-points) to 11 s (72 k-points, bands at 56 k-points) on 4 vCPUs, summing to 46 s.", "r²SCAN+rVV10 single point with band energies (96 atoms, 1 k-point, bands at 3 k-points): 31 s on 16 vCPUs (AMD EPYC).", "The learned potential PET-MAD, first guess at the structure, which DFT may not use (8 atoms): 13 s on 4 vCPUs (AMD EPYC).", "The learned potential PET-MAD, relaxations of the shaken end members, with the choice of their supercell (96 atoms): 41 s on 4 vCPUs (AMD EPYC).", "HSE06 single point with band energies, 4 runs (8 atoms, bands at 3 k-points): from 17 s (98 k-points) to 26 s (12 k-points) on 16 vCPUs (AMD EPYC), summing to 82 s.", "icet and the learned potential PET-MAD, search for a special quasirandom structure, and its relaxation to start DFT from (96 atoms): 47 s on 4 vCPUs (AMD EPYC).", "r²SCAN+rVV10+SOC single point with band energies, 2 runs (8 atoms, 12 k-points, bands at 3 k-points): 12 to 14 s each on 4 vCPUs (AMD EPYC).", "HSE06 single point with unfolded bands (96 atoms, 1 k-point, bands at 2 k-points): 39 min on 32 vCPUs (AMD EPYC).", "Together these used 23 vCPU-hours.", "Its runs, timed or not, include those on its pure end members."]}}